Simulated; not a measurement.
{"formula": "Fe2Pd4Au3", "space_group": "C2/m", "property": "electric field gradients and quadrupole couplings", "method": {"name": "r²SCAN", "program": "our DFT code", "known_error": "These runs use our DFT code's usual PAW data, as the ground state did."}, "notes": ["The gradients are for atoms at rest. Vzz is the tensor's principal value of largest size. A coupling is the size of eQVzz/h, for the isotope's tabulated quadrupole moment Q (Stone, IAEA, INDC(NDS)-0833, 2021). A site's number counts its element's sites in the structure's order.", "Spin–orbit coupling is left out, which can move the gradients at and beside Au. In our tests it moved some heavy elements' by next to nothing, and Bi's in Bi₂Se₃ by over half.", "The gradients are those of the magnetic state, whose order, uneven filling of the orbitals or slight distortion can give a site a gradient or an asymmetry that the structure's symmetry forbids. Where it makes a site's atoms differ, the largest is given. An NQR line leaves out the hyperfine field of that order, which would split it.", "The remaining notes are on the crystal's structure and ground state.", "r²SCAN puts the magnetic metals Cr, Fe and Co too low in energy beside many of their compounds, so one that has been made can seem unstable, most of all where that element is among its competing phases.", "r²SCAN can give a metal moments that are too large, or that the real one lacks, and can choose the wrong order."], "caution": "Some of these results are doubtful; see the notes after them.", "structure": {"cell": {"a": 9.218, "b": 2.811, "c": 11.594, "beta": 113.53}, "sites": [["Fe", "4i", 0.4487, 0, 0.7799], ["Pd", "4i", 0.2131, 0, 0.8853], ["Pd", "4i", 0.3163, 0, 0.3242], ["Au", "2a", 0, 0, 0], ["Au", "4i", 0.1026, 0, 0.437]], "relaxed_in": "r²SCAN", "starting_structure": "a calculated one from the Alexandria database"}, "values": {"sites": {"Fe": {"Vzz_1e21_V_per_m2": 3.13, "asymmetry": 0.45}, "Pd1": {"Vzz_1e21_V_per_m2": 4.13, "asymmetry": 0.2, "isotope": "105Pd", "quadrupole_coupling_size_MHz": 66.0, "highest_NQR_line_MHz": 19.6}, "Pd2": {"Vzz_1e21_V_per_m2": 3.86, "asymmetry": 0.03, "isotope": "105Pd", "quadrupole_coupling_size_MHz": 61.7, "highest_NQR_line_MHz": 18.5}, "Au1": {"Vzz_1e21_V_per_m2": 6.61, "asymmetry": 0.67, "Vzz_axis": "at 71° to its shortest bond (to Pd)", "isotope": "197Au", "quadrupole_coupling_size_MHz": 87.4, "highest_NQR_line_MHz": 46.9}, "Au2": {"Vzz_1e21_V_per_m2": -2.68, "asymmetry": 0.95, "Vzz_axis": "at 75° to its shortest bond (to Fe)", "isotope": "197Au", "quadrupole_coupling_size_MHz": 35.4, "highest_NQR_line_MHz": 20.2}}}, "ground_state": {"method": "r²SCAN", "program": "our DFT code", "energy_above_hull_meV_per_atom": 68, "magnetic_order": "ferromagnetic"}, "notes_on_the_results": {"notes": ["By Löwdin's projections in our DFT code, Au1's d orbitals hold 9.71 electrons, and dxy + dx²−y² − (dxz + dyz)/2 − dz² is +0.02, with z along the axis of Vzz; Au2's d orbitals hold 9.72 electrons, and dxy + dx²−y² − (dxz + dyz)/2 − dz² is −0.01, with z along the axis of Vzz. These counts move charge from anions to cations, so they compare only between sites with like neighbours, and to about 0.03 electron. A positive imbalance makes Vzz more positive, but uneven p orbitals, which aren't counted, often outweigh it.", "The gradient at Pd1 and Pd2 is what is left of large parts that cancel. In our repeats of gradients over 0.3 × 10²¹ V/m² that passed our other checks, our DFT code's and VASP's sizes differed by over a quarter at 3 of 36 sites of Pd.", "The gradient at Au1 and Au2 is less sure than the known error says. Those of linear gold(I) were 11 to 38% too small, and those of square-planar gold(III) up to 1.9 mm/s off, most of all where the measured one is near zero.", "At Fe, Pd1 and Pd2, a coarser mesh of k-points may change the gradient by up to a quarter, or by 0.04 × 10²¹ V/m² where it is small.", "Where the asymmetry is near 1, Vzz's sign and axis say little."]}, "run_times": {"this_property": ["Our DFT code, r²SCAN single point with electric field gradients (9 atoms, 3,240 k-points, spin-polarised): 3.4 min on 16 vCPUs (Intel Xeon).", "Our DFT code, r²SCAN single point with electric field gradients on a coarser k-mesh as a check (9 atoms, 1,620 k-points, spin-polarised): 2.3 min on 16 vCPUs (Intel Xeon).", "Our DFT code, r²SCAN single point (9 atoms, 960 k-points, spin-polarised): 91 s on 16 vCPUs (AMD EPYC).", "Together these used 1.9 vCPU-hours."]}}